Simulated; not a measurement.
{"material": "amorphous Al₀.₉Zn₀.₁O₁.₄₅ on 4H-SiC", "family": "amorphous insulators on GaN and silicon carbide", "design": {"channel": "4H-SiC", "host": "Al", "guest": "Zn", "share": 0.1, "nitrogen": 0}, "what": "one cell of amorphous Al₀.₉Zn₀.₁O₁.₄₅", "formula": "Al46Zn5O74", "method": "Quenched from the melt with the learned potential PET-MAD, which also gave the vibrations, and relaxed with its cell in r²SCAN (our DFT code). The gap with vibrations is from one snapshot, so its difference from the gap at rest is noisy. A gap is at Γ. It passes over one filled level for every 20 anions, and up to as many empty ones that are spread over fewer than ten atoms. Our DFT code is version 0.2.0, and VASP is version 6.6.1, in our patched build r10. PET-MAD gives forces in two ways, as the gradient of its energy and by a quicker direct prediction, which needn't agree with it. This cell was quenched with the gradient, and the glasses in the method's own check against measurements with the direct forces. The optical permittivity is from r²SCAN in VASP.", "check_against_measurements": {"summary": "Barriers for holes were compared with 18 photoemission values from three groups, mostly of simple oxides on GaN. A change of insulator within one group's values was 0.63 eV off, against 1.03 eV for predicting no change, but among the metal oxides alone it was hardly better than predicting no change. Barriers for electrons failed the same check (1.6 eV off, no better than no change), and oxynitrides, the interface's own dipole and the other properties are unchecked.", "properties": {"barrier for holes": {"bar": "missed, with an error in a change of 0.63 eV, where 0.5 was allowed and predicting no change gives 1.03", "least_change_taken_as_resolved": "0.65 eV"}}, "failed": {"barrier for electrons": "an error in a change of 1.63 eV, against a bar of 0.50 and 1.60 for predicting no change"}}, "known_limit": "Against 12 measured cases on GaN and SiC, ten of this method's conduction edges were within about 0.8 eV, as often high as low. MgO's was about 3 eV too low, and that of an oxide of Al and Ti 1.5 eV too high. So a change in the barrier for electrons between insulators was no better than predicting none.", "caveats": ["By our own rule, a cell is partly crystallised if its cations' strongest Bragg peak is over half a perfect crystal's. Glassy ones have 0.15 to 0.4 of it, and some lie between.", "The hybrid's gaps of these glasses can miss those of real films by about 2 eV either way. Silica's is 9.9 eV against a measured 8.9 (Afanas'ev and Stesmans, 2000), and MgO's barriers on GaN are 2.3 eV for holes and 0.1 for electrons, against a measured 1.2 and 2.8 (Supardan and colleagues, 2019)."], "quench_ps": 14.1, "partly_crystallised": false, "density_g_cm3": 3.199, "optical_permittivity_zz": 2.764, "gap_ev": {"r2scan": 4.286, "hse06": 5.408, "dielectric_dependent_pbe0": 7.29, "dielectric_dependent_pbe0_with_vibrations": 7.015}, "cations": {"Al": {"anions_around": 4.5, "median_bond_angstrom": 1.803}, "Zn": {"anions_around": 4.2, "median_bond_angstrom": 1.982}}, "largest_force_left_ev_angstrom": 0.04, "structure_from_learned_potential": {"lattice_angstrom": [[11.271, 0.0, 0.0], [0.0, 11.271, 0.0], [0.0, 0.0, 11.271]], "sites_fractional": [["Zn", 0.4101, 0.8702, 0.0778], ["O", 0.3078, 0.1242, 0.3711], ["O", 0.0542, 0.0383, 0.2074], ["O", 0.034, 0.1888, 0.9428], ["O", 0.7032, 0.3356, 0.514], ["O", 0.5591, 0.1846, 0.6532], ["O", 0.9972, 0.502, 0.4921], ["Al", 0.4095, 0.2169, 0.7111], ["O", 0.7129, 0.9251, 0.5307], ["Zn", 0.4579, 0.3624, 0.1909], ["O", 0.032, 0.6202, 0.041], ["O", 0.8633, 0.2189, 0.1516], ["O", 0.1885, 0.3281, 0.8792], ["O", 0.0874, 0.3835, 0.1424], ["Al", 0.275, 0.4333, 0.8037], ["O", 0.9958, 0.88, 0.598], ["Al", 0.4788, 0.6244, 0.5152], ["Al", 0.3087, 0.1007, 0.217], ["Zn", 0.5693, 0.927, 0.8791], ["Al", 0.6546, 0.7583, 0.1253], ["O", 0.0819, 0.8343, 0.0497], ["Al", 0.7869, 0.0943, 0.1078], ["Al", 0.3498, 0.267, 0.4247], ["Al", 0.0516, 0.7358, 0.9281], ["Al", 0.2577, 0.5989, 0.5837], ["Zn", 0.0347, 0.2117, 0.139], ["Al", 0.7955, 0.3856, 0.8687], ["O", 0.8573, 0.016, 0.9893], ["O", 0.9691, 0.0659, 0.7429], ["Al", 0.7352, 0.3252, 0.1438], ["Al", 0.8356, 0.8587, 0.9892], ["Al", 0.2545, 0.9936, 0.7916], ["O", 0.4128, 0.3628, 0.7782], ["O", 0.5723, 0.5129, 0.5553], ["Al", 0.6794, 0.4364, 0.6325], ["Al", 0.5242, 0.3613, 0.904], ["Al", 0.2817, 0.044, 0.5119], ["O", 0.4833, 0.0024, 0.0002], ["O", 0.4424, 0.304, 0.0322], ["O", 0.9053, 0.9179, 0.3805], ["Al", 0.5103, 0.156, 0.0326], ["O", 0.3786, 0.6843, 0.6409], ["Al", 0.0414, 0.0311, 0.6168], ["O", 0.7946, 0.5407, 0.6375], ["Al", 0.063, 0.7536, 0.6585], ["O", 0.5157, 0.5272, 0.9593], ["Al", 0.8609, 0.8422, 0.5224], ["O", 0.8417, 0.4431, 0.1671], ["O", 0.8748, 0.818, 0.139], ["O", 0.9068, 0.7035, 0.4657], ["Al", 0.3408, 0.5876, 0.3204], ["Al", 0.9729, 0.478, 0.0881], ["O", 0.5242, 0.9213, 0.3157], ["Al", 0.0322, 0.4843, 0.6461], ["Al", 0.2067, 0.1741, 0.9359], ["O", 0.7285, 0.9981, 0.2159], ["O", 0.5695, 0.8359, 0.7302], ["O", 0.1814, 0.0098, 0.931], ["O", 0.6886, 0.3845, 0.9957], ["Al", 0.236, 0.8437, 0.3071], ["O", 0.746, 0.5312, 0.3829], ["O", 0.806, 0.2238, 0.8506], ["Al", 0.5621, 0.9442, 0.4682], ["Al", 0.7024, 0.8985, 0.6857], ["O", 0.1003, 0.7704, 0.2874], ["O", 0.1897, 0.9426, 0.4154], ["O", 0.7665, 0.5572, 0.8643], ["O", 0.3293, 0.2056, 0.5717], ["Al", 0.1445, 0.9756, 0.0835], ["Al", 0.6665, 0.1787, 0.7791], ["O", 0.3538, 0.8791, 0.7761], ["O", 0.3501, 0.7443, 0.3265], ["O", 0.494, 0.322, 0.4314], ["O", 0.7018, 0.0222, 0.7804], ["O", 0.1775, 0.5545, 0.3178], ["Al", 0.2074, 0.4379, 0.2194], ["O", 0.3033, 0.3398, 0.2924], ["O", 0.3391, 0.5226, 0.1613], ["Al", 0.8504, 0.5621, 0.494], ["O", 0.6213, 0.3808, 0.2449], ["Al", 0.0429, 0.0011, 0.3653], ["O", 0.6625, 0.3679, 0.7709], ["O", 0.3442, 0.5404, 0.4738], ["Al", 0.7951, 0.5733, 0.2414], ["O", 0.6823, 0.8351, 0.9932], ["O", 0.0364, 0.1017, 0.4807], ["O", 0.1345, 0.7727, 0.7994], ["Al", 0.5192, 0.7581, 0.3175], ["O", 0.9886, 0.6232, 0.7138], ["Al", 0.0334, 0.3292, 0.8667], ["O", 0.2884, 0.5544, 0.8942], ["O", 0.4589, 0.1277, 0.1904], ["Al", 0.9117, 0.1102, 0.8715], ["O", 0.5993, 0.0999, 0.4144], ["O", 0.196, 0.0116, 0.6469], ["Al", 0.5956, 0.2252, 0.5044], ["O", 0.5533, 0.2001, 0.8827], ["O", 0.9768, 0.3693, 0.7303], ["O", 0.5069, 0.7483, 0.1563], ["O", 0.3167, 0.139, 0.8155], ["O", 0.6534, 0.1757, 0.1074], ["O", 0.9333, 0.411, 0.9513], ["O", 0.5294, 0.7733, 0.4884], ["O", 0.9463, 0.6187, 0.2559], ["Al", 0.0134, 0.7324, 0.1609], ["Al", 0.606, 0.4468, 0.3967], ["O", 0.6992, 0.7633, 0.2813], ["Al", 0.8384, 0.6535, 0.7593], ["Al", 0.8082, 0.8753, 0.2705], ["O", 0.2737, 0.9428, 0.1816], ["Al", 0.6685, 0.5419, 0.984], ["O", 0.1417, 0.6889, 0.5359], ["O", 0.803, 0.7817, 0.674], ["O", 0.1943, 0.4873, 0.675], ["Al", 0.5834, 0.0592, 0.2615], ["O", 0.5095, 0.5874, 0.3465], ["O", 0.4221, 0.9637, 0.5512], ["Zn", 0.2986, 0.7269, 0.8381], ["Al", 0.0528, 0.6381, 0.391], ["Al", 0.3789, 0.5906, 0.0194], ["O", 0.713, 0.6165, 0.1095], ["O", 0.2209, 0.1558, 0.0964], ["Al", 0.4361, 0.8352, 0.6494], ["O", 0.3387, 0.7395, 0.0026], ["O", 0.9018, 0.7635, 0.887]]}, "structure_after_r2scan": {"lattice_angstrom": [[11.396, 0.008, -0.025], [0.008, 11.364, 0.111], [-0.025, 0.111, 11.033]], "sites_fractional": [["Zn", 0.4062, 0.869, 0.0762], ["O", 0.3053, 0.1256, 0.3713], ["O", 0.052, 0.037, 0.204], ["O", 0.0329, 0.1881, 0.941], ["O", 0.7004, 0.339, 0.5137], ["O", 0.5612, 0.185, 0.6529], ["O", 0.9972, 0.5045, 0.4897], ["Al", 0.4134, 0.2164, 0.714], ["O", 0.7103, 0.9242, 0.529], ["Zn", 0.4588, 0.3565, 0.1948], ["O", 0.0308, 0.6188, 0.0402], ["O", 0.8621, 0.2188, 0.1495], ["O", 0.1887, 0.3259, 0.8785], ["O", 0.0882, 0.3833, 0.1429], ["Al", 0.2768, 0.4308, 0.8038], ["O", 0.9961, 0.8793, 0.6003], ["Al", 0.4779, 0.6253, 0.5157], ["Al", 0.3081, 0.0986, 0.2159], ["Zn", 0.5676, 0.925, 0.8823], ["Al", 0.6545, 0.7578, 0.1262], ["O", 0.0804, 0.8325, 0.0484], ["Al", 0.787, 0.0945, 0.109], ["Al", 0.3505, 0.266, 0.4258], ["Al", 0.0515, 0.7351, 0.9261], ["Al", 0.2585, 0.6001, 0.5843], ["Zn", 0.035, 0.2119, 0.1407], ["Al", 0.7931, 0.3847, 0.8719], ["O", 0.8559, 0.0171, 0.9892], ["O", 0.9626, 0.0641, 0.7408], ["Al", 0.7369, 0.3245, 0.1488], ["Al", 0.8364, 0.8601, 0.9869], ["Al", 0.2578, 0.995, 0.793], ["O", 0.4129, 0.3621, 0.7761], ["O", 0.5719, 0.5152, 0.557], ["Al", 0.6793, 0.4386, 0.6335], ["Al", 0.528, 0.3633, 0.8996], ["Al", 0.2819, 0.044, 0.5128], ["O", 0.4843, 0.0031, 0.0031], ["O", 0.4471, 0.3067, 0.031], ["O", 0.9052, 0.9178, 0.3807], ["Al", 0.5082, 0.1575, 0.0325], ["O", 0.3765, 0.6845, 0.6449], ["Al", 0.0401, 0.0304, 0.617], ["O", 0.7957, 0.5392, 0.6392], ["Al", 0.0624, 0.7506, 0.6563], ["O", 0.5186, 0.528, 0.9577], ["Al", 0.8611, 0.842, 0.5245], ["O", 0.8445, 0.4412, 0.1674], ["O", 0.8749, 0.8163, 0.1399], ["O", 0.908, 0.7051, 0.4685], ["Al", 0.3416, 0.5902, 0.3172], ["Al", 0.9742, 0.4758, 0.0861], ["O", 0.5239, 0.9253, 0.3126], ["Al", 0.0354, 0.484, 0.6449], ["Al", 0.2069, 0.1734, 0.9357], ["O", 0.7299, 0.9963, 0.2166], ["O", 0.5677, 0.834, 0.7333], ["O", 0.1797, 0.0111, 0.9306], ["O", 0.6899, 0.3837, 0.0002], ["Al", 0.233, 0.8426, 0.3095], ["O", 0.7465, 0.5334, 0.3837], ["O", 0.8024, 0.2239, 0.8476], ["Al", 0.5616, 0.9497, 0.4665], ["Al", 0.6997, 0.8943, 0.6869], ["O", 0.0992, 0.7695, 0.2885], ["O", 0.1883, 0.9427, 0.4167], ["O", 0.77, 0.557, 0.8695], ["O", 0.3315, 0.2044, 0.5746], ["Al", 0.1403, 0.9721, 0.0831], ["Al", 0.666, 0.1706, 0.7799], ["O", 0.3534, 0.8806, 0.7739], ["O", 0.3491, 0.7463, 0.3249], ["O", 0.4927, 0.3238, 0.4309], ["O", 0.6996, 0.0175, 0.7814], ["O", 0.179, 0.5559, 0.316], ["Al", 0.2084, 0.4394, 0.2187], ["O", 0.3033, 0.3418, 0.2938], ["O", 0.3404, 0.5237, 0.1609], ["Al", 0.852, 0.5645, 0.4942], ["O", 0.6233, 0.3817, 0.2469], ["Al", 0.041, 0.0003, 0.3652], ["O", 0.6574, 0.3761, 0.7766], ["O", 0.3455, 0.5436, 0.4745], ["Al", 0.7994, 0.5689, 0.2403], ["O", 0.6852, 0.8345, 0.9912], ["O", 0.0319, 0.1017, 0.4778], ["O", 0.1363, 0.7686, 0.7971], ["Al", 0.5185, 0.7629, 0.3174], ["O", 0.989, 0.6206, 0.7146], ["Al", 0.035, 0.3282, 0.8644], ["O", 0.2917, 0.5511, 0.8926], ["O", 0.4554, 0.1301, 0.1905], ["Al", 0.911, 0.1128, 0.8707], ["O", 0.5999, 0.1035, 0.411], ["O", 0.1938, 0.0168, 0.6483], ["Al", 0.5967, 0.2274, 0.5011], ["O", 0.554, 0.2002, 0.8815], ["O", 0.9826, 0.3647, 0.7235], ["O", 0.5081, 0.7509, 0.1542], ["O", 0.3202, 0.138, 0.8194], ["O", 0.6509, 0.1723, 0.1148], ["O", 0.934, 0.4077, 0.9484], ["O", 0.5243, 0.7754, 0.492], ["O", 0.9468, 0.617, 0.2574], ["Al", 0.0119, 0.7312, 0.161], ["Al", 0.6059, 0.451, 0.3973], ["O", 0.6955, 0.7677, 0.2845], ["Al", 0.8403, 0.6518, 0.7613], ["Al", 0.8071, 0.8735, 0.2718], ["O", 0.2707, 0.9428, 0.1809], ["Al", 0.6687, 0.5407, 0.9868], ["O", 0.1423, 0.6879, 0.534], ["O", 0.8004, 0.7795, 0.6741], ["O", 0.1947, 0.4871, 0.6741], ["Al", 0.5857, 0.0621, 0.2546], ["O", 0.5098, 0.5922, 0.3464], ["O", 0.422, 0.9657, 0.5494], ["Zn", 0.3, 0.7249, 0.8332], ["Al", 0.0546, 0.6363, 0.391], ["Al", 0.3825, 0.5896, 0.0168], ["O", 0.7119, 0.6165, 0.1132], ["O", 0.2209, 0.1598, 0.0974], ["Al", 0.4371, 0.8342, 0.647], ["O", 0.3399, 0.7371, 0.0008], ["O", 0.9033, 0.765, 0.8857]]}, "run_times": ["r²SCAN and HSE06 on the channel's crystal in our DFT code (8 atoms): 8 s on 16 vCPUs (Intel Xeon).", "melt and quench of the insulator on the channel with PET-MAD, 10 runs (300 atoms): 976 to 2,185 s each on 16 vCPUs (AMD EPYC).", "r²SCAN relaxation of the stack in our DFT code, 10 runs (396 atoms): 149 to 284 s each on 16 vCPUs (AMD EPYC, Intel Xeon).", "melt, quench and vibrations of the glass with PET-MAD, on its energy's gradient, 6 runs (125 atoms): 4,056 to 4,345 s each on 4 vCPUs (AMD EPYC).", "r²SCAN relaxation of the glass in our DFT code, 6 runs (125 atoms): 143 to 353 s each on 16 vCPUs (AMD EPYC, Intel Xeon).", "levels of the glass in our DFT code, once with HSE06 and twice with dielectric-dependent PBE0, 6 runs (125 atoms): 136 to 232 s each on 16 vCPUs (AMD EPYC, Intel Xeon)."]}